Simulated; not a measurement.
{"formula": "Rb3Mg2SnCl9", "space_group": "P-3m1", "property": "spin–orbit splittings at the band edges", "method": {"name": "r²SCAN with spin–orbit coupling", "program": "dft", "known_error": "In our tests on 11 semiconductors with no atom heavier than tellurium, r²SCAN's split-off energies were typically 5% under the measured ones (in Carrier and Wei, arXiv:cond-mat/0403409), while its gaps are usually too narrow, and its spin splittings have had only one test against measurement (Sakano et al., arXiv:1205.3005)."}, "notes": ["The bands, and so the gap, were made self-consistent with spin–orbit coupling, with no atom moved.", "The crystal has an inversion, which with time reversal keeps every level twofold, so no band's spins are split.", "The remaining notes are on the crystal's structure and ground state.", "The gap of a halide in r²SCAN+rVV10 is typically 25 to 35% too narrow, by our tests."], "caution": "Some of these results are doubtful; see the notes after them.", "structure": {"cell": {"a": 7.248, "c": 8.997}, "sites": [["Rb", "1a", 0, 0, 0], ["Rb", "2d", "1/3", "2/3", 0.3273], ["Mg", "2d", "1/3", "2/3", 0.8475], ["Sn", "1b", 0, 0, 0.5], ["Cl", "3e", 0.5, 0, 0], ["Cl", "6i", 0.1748, 0.8252, 0.6842]], "relaxed_in": "r²SCAN+rVV10", "starting_structure": "a calculated one from the Alexandria database"}, "values": {"r²SCAN_gap_without_the_coupling_eV": 3.6, "r²SCAN_gap_with_the_coupling_eV": 3.52, "valence_top_at": "H", "conduction_bottom_at": "A", "valence_spin_splitting_meV": 0, "valence_spin_splitting_coefficient_α_eV_Å": 0, "conduction_spin_splitting_meV": 0, "conduction_spin_splitting_coefficient_α_eV_Å": 0}, "ground_state": {"method": "r²SCAN+rVV10", "program": "dft", "energy_above_hull_meV_per_atom": 33, "magnetic_order": "none"}, "notes_on_the_results": {"notes": ["Without the coupling, the conduction edge at A has three levels within 526 meV. With it, the second pair of levels there lies 527 meV higher than the first, and the third 728 meV higher. The closest fit to one threefold level has a split-off energy of 388 meV. That doesn't count as a value, since levels so far apart may be unrelated, and fit by chance.", "Without the coupling, the valence edge isn't a threefold level that lies clear of the other bands, so it gets no split-off energy."]}, "run_times": {"this_property": ["r²SCAN single point, 2 runs (15 atoms): 12 s (36 k-points) and 17 s (5×5×5 k-mesh) on 4 vCPUs (Intel Xeon).", "r²SCAN single point with band energies, 2 runs (15 atoms, 36 k-points): 16 s (bands at 11 k-points) and 22 s (bands at 26 k-points) on 4 vCPUs (Intel Xeon).", "r²SCAN+SOC single point with band energies (15 atoms, 36 k-points, with a search for the band edges over many further k-points): 8 s on 16 vCPUs (AMD EPYC).", "Together these used 6.6 vCPU-minutes."]}}